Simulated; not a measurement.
{"formula": "GaSiAsS", "space_group": "P3m1", "property": "electric field gradients and quadrupole couplings", "method": {"name": "r²SCAN+rVV10", "program": "dft", "known_error": "In our tests on 74 crystals, 83 quadrupole couplings of various elements lay typically 10% from the measured ones, and within 25% four times in five, though small ones can be far off."}, "notes": ["The gradients are for atoms at rest. Vzz is the tensor's principal value of largest size. A coupling is the size of eQVzz/h, for the isotope's tabulated quadrupole moment Q (Stone, IAEA, INDC(NDS)-0833, 2021).", "The remaining notes are on the crystal's structure and ground state.", "The gap in r²SCAN+rVV10 is typically 20 to 30% too narrow, by our tests."], "values": {"sites": {"Ga": {"Vzz_1e21_V_per_m2": -8.48, "asymmetry": 0.0, "isotope": "69Ga", "quadrupole_coupling_size_MHz": 35.1, "highest_NQR_line_MHz": 17.5}, "Si": {"Vzz_1e21_V_per_m2": -1.87, "asymmetry": 0.0}, "As": {"Vzz_1e21_V_per_m2": -9.2, "asymmetry": 0.0, "Vzz_axis": "along c", "isotope": "75As", "quadrupole_coupling_size_MHz": 69.2, "highest_NQR_line_MHz": 34.6}, "S": {"Vzz_1e21_V_per_m2": -7.27, "asymmetry": 0.0, "isotope": "33S", "quadrupole_coupling_size_MHz": 12.2, "highest_NQR_line_MHz": 6.1}}}, "structure": {"cell": {"a": 3.645, "c": 7.796}, "sites": [["Ga", "1a", 0, 0, 0], ["Si", "1a", 0, 0, 0.306], ["As", "1b", "1/3", "2/3", 0.4453], ["S", "1c", "2/3", "1/3", 0.8679]], "relaxed_in": "r²SCAN+rVV10", "starting_structure": "a calculated one from the Alexandria database"}, "ground_state": {"method": "r²SCAN+rVV10", "program": "dft", "energy_above_hull_meV_per_atom": 82, "magnetic_order": "none"}, "notes_on_the_results": {"notes": ["By Löwdin's projections, As's p orbital along the axis of Vzz holds 1.35 electrons, and the two across it 1.06 each on average. These counts move charge from anions to cations, so they compare only between sites with like neighbours, and to about 0.03 electron. In our tests such counts followed large changes of a gradient, but not always those of about 10%."]}, "run_times": {"this_property": ["r²SCAN+rVV10 single point with electric field gradients (4 atoms, 500 k-points): 10 s on 4 vCPUs (AMD EPYC).", "r²SCAN+rVV10 single point (4 atoms, 500 k-points): 10 s on 4 vCPUs (AMD EPYC).", "Together these used 80 vCPU-seconds."]}}